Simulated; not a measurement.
{"formula": "Cs3GdF6", "space_group": "I4/m", "property": "effective masses", "method": {"name": "r²SCAN without spin–orbit coupling or phonons, as the bare bands' conductivity masses, averaged over each edge's carriers at 300 K", "program": "The DFT code and BoltzTraP2 26.3.1", "known_error": "We have no test on magnets or on bands as narrow as its holes', whose masses depend strongly on the functional, and whose real carriers often hop as small polarons."}, "notes": ["A carrier's mass is the harmonic mean over directions.", "The distance to the next band is the least at one k-point, among the states within 0.1 eV of the edge.", "A density-of-states mass is that of one band with both spins which would hold as many carriers.", "Spin–orbit coupling on its heavy atoms can change the masses markedly.", "The moments are held in their order, which a real crystal may have lost at 300 K. Another order, even of nearly the same energy, can halve or double a heavy mass.", "Coordinates of k are in the reciprocal axes of the conventional cell.", "The remaining notes are on the crystal's structure and ground state.", "The gap of a halide in r²SCAN is typically 25 to 35% too narrow, by our tests.", "r²SCAN can choose the wrong magnetic order, or give one to a crystal that really has none."], "caution": "Some of these results are doubtful; see the notes after them.", "values": {"electron_mass_mₑ": 0.53, "electron_masses_by_direction_mₑ": {"in the ab plane": 0.5, "along c": 0.6}, "electron_density_of_states_mass_mₑ": 0.35, "effective_density_of_conduction_states_at_300_K_per_cm3": 5.2e+18, "conduction_bottom_at": "Γ", "distance_to_the_next_conduction_band_of_its_spin_eV": 0.15, "distance_to_the_conduction_bottom_of_the_other_spin_eV": 0.05, "hole_mass_mₑ": 9.1, "hole_masses_by_direction_mₑ": {"in the ab plane": 10, "along c": 7.3}, "hole_density_of_states_mass_mₑ": 23, "effective_density_of_valence_states_at_300_K_per_cm3": 2.7e+21, "valence_top_at": "zone-boundary point k = (0, 0, 1)", "distance_to_the_next_valence_band_of_its_spin_eV": 0.0, "distance_to_the_valence_top_of_the_other_spin_eV": 0.79}, "structure": {"cell": {"a": 6.878, "c": 10.176}, "sites": [["Cs", "2a", 0, 0, 0], ["Cs", "4d", 0, 0.5, 0.25], ["Gd", "2b", 0, 0, 0.5], ["F", "4e", 0, 0, 0.2815], ["F", "8h", 0.2051, 0.3696, 0]], "relaxed_in": "r²SCAN", "starting_structure": "a calculated one from the Alexandria database"}, "ground_state": {"method": "r²SCAN", "program": "dft", "energy_above_hull_meV_per_atom": 9, "magnetic_order": "ferromagnetic", "kind_of_order_is_decided_in_this_method": false}, "notes_on_the_results": {"notes": ["Three bands of one spin meet at the valence top, to within 5 meV.", "A check of the slopes at some points suggests that the interpolation makes the holes about 11% too heavy.", "The remaining notes are on the crystal's structure and ground state.", "Another structure of this formula, one built by analogy in space group P2_1/c, lies 7 meV per atom below the crystal.", "The magnetic order is undecided, since the lowest states are too close to rank with confidence.", "The gap depends on the order: in r²SCAN and on the same k-points, another state, with opposed spins and no net moment, has a gap that is 0.06 eV wider."]}, "run_times": {"this_property": ["r²SCAN single point with band energies, 7 runs (10 atoms, 6×6×6 k-mesh, spin-polarised): from 7 s (bands at 36 k-points) to 39 s (bands at 320 k-points) on 16 vCPUs (AMD EPYC), summing to 2.1 min.", "BoltzTraP2, band interpolation and Boltzmann transport (10 atoms, 12 bands, 575 irreducible k-points): 19 s on 4 vCPUs (Intel Xeon).", "Together these used 36 vCPU-minutes."]}}